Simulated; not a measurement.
{"subject": "A step of wet etching: the Hf–N bond of HfF₃–NH₂, attacked in water by OH⁻, with 3 further water molecules", "context": "The cluster is a free molecule that stands for one site of the oxidised surface of a nitride of Hf, with no lattice to hold it. A metal starts with at most four neighbours here, fewer than it has in many solids, and so may react far more easily than its film. Its levels include its uptake of water, which is taken to be fast, so they aren't like for like with a nonmetal's. It can take up only the case's own few waters, which it shares with any second metal, so it may still have too few. The etchant is met in TMAH, KOH and ammonia baths. Clusters and etchants are crossed systematically, so this needn't be a workable etch, and one step's rate isn't a film's etch rate.", "cluster_smiles": "[F][Hf:1]([F])([F])[NH2:2]", "etchant_smiles": "[OH-:3]", "numbered_atoms": "1 is the centre, 2 leaves it, and 3 or an atom like it attacks. Protons on N, O, S and halogens are free to move, so the names are of the starting forms.", "total_charge": -1, "method": {"search": "A learned potential (OrbMol-v2), with a correction for the solvent that we fitted to DFT, searched at random for the complexes, intermediates and saddles, with protons passing directly or by way of the other molecules. It kept only paths on which the named etchant breaks the named bond, though a water may bind the centre too, and which leave the cluster's other bonds whole. So an attack by another of the molecules, on another bond or on a capping group may be faster. Most of that search ran on a quicker network that we taught to copy the potential, which then refined the lowest. A second search tried more of the waters on each metal, and other ways of sharing them and their protons, at the minima and saddles of the likelier paths, and a third did so again at those that then seemed to decide the barrier. DFT converged those that seemed clearly lower, and ωB97M-V chose among them. B3LYP-D4 binds each of a metal's ligands about 10 kJ/mol more weakly than ωB97M-V. That, and its liking for H₃O⁺, were then allowed for in choosing those forms, the paths and the side wells. All structures are closed shells, so no path by way of radicals, or of the solid's own electrons and holes, was searched.", "structures_and_vibrations": "B3LYP-D4 in PySCF, in a C-PCM continuum of water with SMD's radii (but at least 2 Å for metals), then converged the lowest candidates, followed each saddle downhill to both its ends by relaxations in short steps, and gave the vibrations, by differences of its forces. Its basis is def2-SVP on H to F, and def2-TZVP on heavier atoms without the main groups' f functions, with diffuse functions on N, chalcogens and halogens. Every structure, vibration and energy here is from DFT or beyond. ", "energies": "Final energies are single points by PySCF, in the def2-TZVPD basis with density fitting, in SMD's continuum of water at 25 °C, with SMD18's radii for Br and I and at least 2 Å for each metal. Elements past Kr have def2's scalar-relativistic core potentials, and there is no other relativity, no spin–orbit coupling and no counterpoise correction. The second continuum is C-PCM, with 1.2 times the van der Waals radii (1.32 Å for H, and at least 2.4 Å for metals) and no surface tensions. The values in a vacuum are on the same structures. There most ions with two or more negative charges don't bind their last electrons, which only the basis holds in. CCSD(T) is a composite estimate of its basis limit in a vacuum, with ωB97M-V's solvation energy added: Hartree–Fock in quadruple zeta, MP2's correlation extrapolated from triple and quadruple zeta (both by PySCF), and Psi4's DLPNO-CCSD(T) less its local MP2 in triple zeta, with its normal cut-offs, but for a tight one on pairs and looser ones on triples. The bases are jun-cc-pV(n+d)Z for H, B to F and Al to Cl, cc-pwCVnZ for the d block, and aug-cc-pwCVnZ less its highest diffuse shell for the heavier p block, with core potentials from Cu on. The d block's outer cores and the heavier p block's d shells are correlated, and other cores are frozen. On 14 small reactions of ours, the local approximation was 0.014 eV (0.6% of their mean size) from canonical CCSD(T) on average, and at most 0.04 eV (3%), and bound every complex a little too weakly.", "charges_and_bond_orders": "Charges, Wiberg's bond orders (both in intrinsic atomic orbitals) and frontier levels are ωB97M-V's in SMD. Atoms are numbered by their lines in that point's own structure, and angles are in degrees.", "free_energies": "A free energy adds to each method's energy the zero-point and thermal terms of a rigid rotor and harmonic oscillator, with Grimme's free-rotor entropy for soft modes, at 1 mol/L. Each state is the lowest arrangement that was found for it, with no symmetry number or entropy of conformers, so values are for one bond. Changes of conformer and of hydrogen bonds, the moves of protons away from an intermediate's centre or within the reactants' and products' complexes, and a metal's uptake of water are all taken to be fast.", "barriers_and_rates": "The barrier is the largest rise in free energy along the path, from the separate reactants, their complex, or any intermediate that is reached before that rise's top. B3LYP-D4, with estimated thermal terms, judges which minima off the path are so reached. But where such a minimum seemed deep enough to raise the barrier, and its way in lay within about 30 kJ/mol of that top, ωB97M-V at 25 °C settles it for all methods. Every method's barrier is along the path that is lowest by ωB97M-V, which needn't be its own lowest. Rates are Eyring's, with no tunnelling or recrossing. The continuum is that of pure water at 25 °C at every temperature, which is a rough stand-in for a hot or concentrated bath, and its own entropy is counted in the energy. Bringing molecules together costs a gas's entropy here, so a barrier from the separate reactants probably grows too fast with temperature, by roughly 15 kJ/mol in 100 K, and these rates give no reliable activation energy."}, "known_errors": "These calculations missed their check against measurements, in every method. On 31 measured rates of molecules in water, ωB97M-V's barriers are 13 kJ/mol (17%) off on average, which is over a hundredfold in rate. It orders 49 of 53 clearly different pairs of molecules' rates rightly, but its differences are about as far off as the measured ones are large. Against 19 etch rates of Si, Ge and their compounds, each taken as one site's barrier, it's 27 kJ/mol (30%) off, and orders only 16 of 21 clear pairs rightly, so it doesn't predict selectivities. Its 22 activation energies are 30 kJ/mol (51%) too low on average. No molecule tested an oxidation, fluoride's attack on Si, or any bond of Si or Ge but Si–O, and nothing tested HfO₂, ZrO₂, a low-k film or any III–V compound but AlN. For metals, ωB97M-V's barriers are 15 kJ/mol (29%) too low on average for eight exchanges on dissolved Al and Ga. Against nine etch rates of metals' oxides they are 44 (54%) too low, and order only 8 of 14 clear pairs rightly. Water's own path also runs in such a bath, so a barrier above water's doesn't mean that this etchant slows the step. In our own tests, three new searches in place of the one, with an earlier and less thorough way of following them up, moved 102 barriers by 4 kJ/mol (6%) on average, 13 of them by over 10, and by at most 26. Converging and vibrating the structures again in a triple-zeta basis on every atom moved 21 smaller cases' barriers by 1.2 kJ/mol (1.4%) on average, and by at most 4. The forces leave out the grid's response. Adding it, on a finer grid, moved 34 structures' free energies by 0.3 kJ/mol on average (0.4% of a typical barrier), and by at most 3.", "separate_reactants": {"about": "The zero of every level is the cluster alone at 1 mol/L, and the etchant together with its waters at 1 mol/L, each in the continuum. Its metal has taken up no more water there, so the other levels include any that it then binds.", "cluster": {"centre": "Hf2", "centre's_charge": 2.04, "centre's_neighbours": [{"atoms": "Hf2–N1", "group": "NH₂, which leaves", "length_ang": 2.023, "bond_order": 1.01, "charge": -1.0, "hydrogen_bonds_accepted": 0}, {"atoms": "Hf2–F3", "group": "F", "length_ang": 1.959, "bond_order": 0.73, "charge": -0.57, "hydrogen_bonds_accepted": 0, "angle_from_the_leaving_atom": 108}, {"atoms": "Hf2–F4", "group": "F", "length_ang": 1.95, "bond_order": 0.76, "charge": -0.55, "hydrogen_bonds_accepted": 0, "angle_from_the_leaving_atom": 107}, {"atoms": "Hf2–F5", "group": "F", "length_ang": 1.953, "bond_order": 0.75, "charge": -0.56, "hydrogen_bonds_accepted": 0, "angle_from_the_leaving_atom": 106}], "highest_filled_eV": -9.824, "lowest_empty_eV": 0.682}, "etchant_with_its_waters": {"molecules": "OH⁻ + 3 H₂O", "highest_filled_eV": -9.85}}, "mechanism": "hydrolysis, in which the metal's uptake of water isn't counted as a step of its own", "lowest_path_found": [{"point": "the reactants' complex", "molecules": "HfH₅NO₂F₃⁻ + 2 H₂O", "free_energy_at_25_C_kJ_per_mol": {"ωB97M-V": -204.3, "PBE0-D3(BJ)": -183.3, "r²SCAN-D4": -196.1, "LC-ωPBE-D3(BJ)": -198.8, "CCSD(T)": -205.8, "ωB97M-V in C-PCM": -248.3}, "energy_without_thermal_terms_by_ωB97M-V_kJ_per_mol": -279.6, "centre": "Hf2", "centre's_charge": 1.79, "centre's_neighbours": [{"atoms": "Hf2–N5", "group": "NH₃, which leaves", "length_ang": 2.412, "bond_order": 0.32, "charge": -0.8, "hydrogen_bonds_accepted": 0}, {"atoms": "Hf2–F1", "group": "F", "length_ang": 2.021, "bond_order": 0.61, "charge": -0.62, "hydrogen_bonds_accepted": 0, "angle_from_the_leaving_atom": 82}, {"atoms": "Hf2–F3", "group": "F", "length_ang": 2.024, "bond_order": 0.61, "charge": -0.63, "hydrogen_bonds_accepted": 0, "angle_from_the_leaving_atom": 83}, {"atoms": "Hf2–F4", "group": "F", "length_ang": 2.033, "bond_order": 0.6, "charge": -0.62, "hydrogen_bonds_accepted": 0, "angle_from_the_leaving_atom": 82}, {"atoms": "Hf2–O7", "group": "OH", "length_ang": 2.048, "bond_order": 0.74, "charge": -0.86, "hydrogen_bonds_accepted": 1, "angle_from_the_leaving_atom": 175}, {"atoms": "Hf2–O8", "group": "OH", "length_ang": 2.07, "bond_order": 0.68, "charge": -0.88, "hydrogen_bonds_accepted": 1, "angle_from_the_leaving_atom": 88}]}, {"point": "saddle 1", "what": "Between the two ends of its descents, Hf2–N5 breaks.", "unstable_mode_per_cm": "188i", "that_mode_mostly_changes": ["Hf2–N5"], "free_energy_at_25_C_kJ_per_mol": {"ωB97M-V": -154.9, "PBE0-D3(BJ)": -128.4, "r²SCAN-D4": -148.7, "LC-ωPBE-D3(BJ)": -142.5, "CCSD(T)": -150.0, "ωB97M-V in C-PCM": -196.0}, "energy_without_thermal_terms_by_ωB97M-V_kJ_per_mol": -239.2, "centre": "Hf2", "centre's_charge": 1.77, "centre's_neighbours": [{"atoms": "Hf2–N5", "group": "NH₃, which leaves", "length_ang": 2.923, "bond_order": 0.15, "charge": -0.84, "hydrogen_bonds_accepted": 1}, {"atoms": "Hf2–F1", "group": "F", "length_ang": 2.024, "bond_order": 0.61, "charge": -0.62, "hydrogen_bonds_accepted": 0, "angle_from_the_leaving_atom": 78}, {"atoms": "Hf2–F3", "group": "F", "length_ang": 2.041, "bond_order": 0.59, "charge": -0.63, "hydrogen_bonds_accepted": 0, "angle_from_the_leaving_atom": 136}, {"atoms": "Hf2–F4", "group": "F", "length_ang": 2.043, "bond_order": 0.57, "charge": -0.63, "hydrogen_bonds_accepted": 0, "angle_from_the_leaving_atom": 65}, {"atoms": "Hf2–O7", "group": "OH", "length_ang": 2.059, "bond_order": 0.76, "charge": -0.91, "hydrogen_bonds_accepted": 0, "angle_from_the_leaving_atom": 144}, {"atoms": "Hf2–O8", "group": "OH", "length_ang": 2.082, "bond_order": 0.64, "charge": -0.9, "hydrogen_bonds_accepted": 1, "angle_from_the_leaving_atom": 81}, {"atoms": "Hf2–O9", "group": "OH₂", "length_ang": 2.384, "bond_order": 0.27, "charge": -0.73, "hydrogen_bonds_accepted": 0, "angle_from_the_leaving_atom": 64}]}, {"point": "the products' complex", "molecules": "HfH₃O₃F₃²⁻ + NH₄⁺ + H₂O", "free_energy_at_25_C_kJ_per_mol": {"ωB97M-V": -195.6, "PBE0-D3(BJ)": -175.6, "r²SCAN-D4": -192.1, "LC-ωPBE-D3(BJ)": -191.4, "CCSD(T)": -192.5, "ωB97M-V in C-PCM": -237.5}, "energy_without_thermal_terms_by_ωB97M-V_kJ_per_mol": -273.4, "centre": "Hf2", "centre's_charge": 1.75, "centre's_neighbours": [{"atoms": "Hf2–N5", "group": "NH₄, which leaves", "length_ang": 3.944, "bond_order": 0, "charge": -0.63, "hydrogen_bonds_accepted": 0}, {"atoms": "Hf2–F1", "group": "F", "length_ang": 2.051, "bond_order": 0.57, "charge": -0.64, "hydrogen_bonds_accepted": 0}, {"atoms": "Hf2–F3", "group": "F", "length_ang": 2.046, "bond_order": 0.58, "charge": -0.64, "hydrogen_bonds_accepted": 0}, {"atoms": "Hf2–F4", "group": "F", "length_ang": 2.055, "bond_order": 0.56, "charge": -0.65, "hydrogen_bonds_accepted": 0}, {"atoms": "Hf2–O6", "group": "OH", "length_ang": 2.109, "bond_order": 0.6, "charge": -0.9, "hydrogen_bonds_accepted": 1}, {"atoms": "Hf2–O8", "group": "OH", "length_ang": 2.072, "bond_order": 0.7, "charge": -0.95, "hydrogen_bonds_accepted": 0}, {"atoms": "Hf2–O9", "group": "OH", "length_ang": 2.114, "bond_order": 0.59, "charge": -0.91, "hydrogen_bonds_accepted": 1}]}], "barrier": {"at_25_C_kJ_per_mol": {"ωB97M-V": 49.4, "PBE0-D3(BJ)": 54.9, "r²SCAN-D4": 47.4, "LC-ωPBE-D3(BJ)": 56.3, "CCSD(T)": 55.8, "ωB97M-V in C-PCM": 52.3}, "range_over_the_methods_kJ_per_mol": 8.9, "that_range_as_percent_of_ωB97M-V's_barrier": 18, "by_ωB97M-V_it_runs": "from the reactants' complex to saddle 1", "its_parts_by_ωB97M-V_kJ_per_mol": {"energy_in_a_vacuum": 54.8, "the_continuum": -14.3, "zero_point_energy": 3.0, "thermal_enthalpy": -3.7, "minus_T_times_entropy": 9.6}, "the_same_rise_by_the_structures'_B3LYP-D4_kJ_per_mol": 62.1}, "rates": [{"celsius": 25, "barrier_by_ωB97M-V_kJ_per_mol": 49.4, "log10_of_the_rate_per_second_with_1_mol_per_L_of_etchant": {"ωB97M-V": 4.1, "PBE0-D3(BJ)": 3.2, "r²SCAN-D4": 4.5, "LC-ωPBE-D3(BJ)": 2.9, "CCSD(T)": 3.0, "ωB97M-V in C-PCM": 3.6}}, {"celsius": 80, "barrier_by_ωB97M-V_kJ_per_mol": 50.8, "log10_of_the_rate_per_second_with_1_mol_per_L_of_etchant": {"ωB97M-V": 5.4, "PBE0-D3(BJ)": 4.5, "r²SCAN-D4": 5.6, "LC-ωPBE-D3(BJ)": 4.3, "CCSD(T)": 4.4, "ωB97M-V in C-PCM": 4.9}}], "net_reaction": {"about": "That bond's reaction with the neutral reagent, between separate molecules in the continuum with no explicit water, each at 1 mol/L but for water, which is pure. Against eight measured equilibria, ωB97M-V's net reactions are 28 kJ/mol (109%) too favourable for the four in which HF replaces a borate's OH, and 6 (47%) off on average for the rest.", "smiles": "O + [NH2][Hf]([F])([F])[F] >> N + [OH][Hf]([F])([F])[F]", "free_energy_at_25_C_kJ_per_mol": {"ωB97M-V": -72.1, "PBE0-D3(BJ)": -69.2, "r²SCAN-D4": -73.9, "LC-ωPBE-D3(BJ)": -72.7, "CCSD(T)": -73.7, "ωB97M-V in C-PCM": -69.7}, "energy_without_thermal_terms_by_ωB97M-V_kJ_per_mol": -60.8}, "starts_in_the_search": 10847, "series": ["MF₃–NH₂, in which what changes is the element M", "HfF₃–NH₂ with each etchant"], "structures_ang": {"the separate cluster": ["N -0.289 0.734 0.953", "Hf 0.154 -0.450 -0.626", "F 2.086 -0.776 -0.618", "F -0.419 0.489 -2.238", "F -0.733 -2.159 -0.303", "H -0.508 1.731 0.903", "H -0.292 0.431 1.929"], "the reactants' complex": ["F 0.312 -1.536 -0.736", "Hf -0.940 0.036 -0.519", "F -2.003 1.743 -0.748", "F -2.411 -0.965 -1.502", "N -0.231 0.503 -2.776", "O 2.465 0.028 1.802", "O -1.644 -0.485 1.333", "O 0.672 1.145 0.157", "O 0.336 -1.307 3.091", "H 1.840 0.457 1.151", "H -0.851 1.164 -3.253", "H -0.206 -0.341 -3.354", "H -2.470 -0.968 1.477", "H -0.395 -1.033 2.487", "H 3.020 -0.559 1.267", "H 0.664 2.108 0.247", "H 0.709 0.908 -2.815", "H 1.134 -0.897 2.691"], "saddle 1": ["F -1.322 1.979 1.171", "Hf 0.104 0.547 1.061", "F -0.784 -0.939 2.141", "F 1.492 1.965 0.572", "N -0.033 1.506 -1.697", "O -0.299 -2.734 -0.861", "O 0.955 0.877 2.907", "O 1.320 -0.876 0.150", "O -1.604 -0.397 -0.307", "H 2.049 -0.613 -0.429", "H -0.764 2.113 -2.076", "H 0.322 0.949 -2.479", "H 0.603 0.309 3.605", "H -1.330 -1.323 -0.533", "H 0.420 -2.148 -0.487", "H -0.411 -3.447 -0.214", "H 0.731 2.116 -1.400", "H -1.450 0.116 -1.122"], "the products' complex": ["F 0.583 0.635 -3.226", "Hf 0.965 0.720 -1.212", "F 1.638 2.630 -1.507", "F -0.940 1.424 -0.900", "N -1.268 0.422 2.025", "O 0.256 -1.258 -1.031", "O -1.919 -1.777 0.376", "O 2.922 0.071 -1.415", "O 1.120 0.896 0.889", "H -0.287 0.639 1.654", "H -1.236 0.192 3.023", "H -1.116 -1.611 -0.207", "H 0.406 -1.900 -1.738", "H -2.686 -1.622 -0.196", "H -1.640 -0.391 1.481", "H 3.183 -0.845 -1.247", "H 1.897 0.541 1.343", "H -1.878 1.234 1.888"]}, "run_times": ["search by a learned potential (OrbMol-v2) plus a model of solvation, 5 runs (11 to 18 atoms): 147 to 1,134 s each on 16 vCPUs (AMD EPYC, Intel Xeon).", "convergence of saddles, with the descents to their ends, by B3LYP-D4 in C-PCM water, in PySCF, 2 runs (18 atoms): 346 to 386 s each on 8 vCPUs (AMD EPYC).", "relaxation of the lowest candidates by B3LYP-D4 in C-PCM water, in PySCF, 2 runs (18 atoms): 247 s each on 8 vCPUs (AMD EPYC).", "vibrations by B3LYP-D4 in C-PCM water, in PySCF, 4 runs (18 atoms): 250 to 449 s each on 16 vCPUs (AMD EPYC, Intel Xeon).", "def2-TZVPD single points in PySCF, in four functionals in SMD water, and in ωB97M-V also in C-PCM and a vacuum, 9 runs (3 to 18 atoms): 14 to 514 s each on 4 vCPUs (AMD EPYC).", "search by a learned potential (OrbMol-v2) plus a model of solvation, 4 runs (3 to 7 atoms): 10 to 144 s each on 4 vCPUs (AMD EPYC).", "relaxation of the lowest candidates by B3LYP-D4 in C-PCM water, in PySCF, 5 runs (3 to 11 atoms): 17 to 108 s each on 4 vCPUs (AMD EPYC, Intel Xeon).", "vibrations by B3LYP-D4 in C-PCM water, in PySCF, 5 runs (3 to 11 atoms): 7 to 101 s each on 4 vCPUs (AMD EPYC, Intel Xeon)."]}